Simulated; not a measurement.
{"formula": "Yb3Pd", "space_group": "Pnma", "property": "Bader charges", "method": {"name": "r²SCAN, with Bader's analysis of the density", "program": "our DFT code", "known_error": "In our tests on over 100 crystals, our DFT code's and VASP's mean charges of an element differed by 0.01 e in the median, and by about 0.3 e at most, in perchlorates, where our DFT code's match a calculation with all the electrons."}, "notes": ["A Bader charge is not an oxidation state: in a salt it's usually smaller, and in an alloy it also counts how the atoms share the space.", "Our own script averages the atoms' charges, and gives any maximum of the density on a bond between two like atoms of a non-metal or metalloid to those atoms.", "Electrons between the atoms, as in an electride, count as an atom's unless the density has a maximum there.", "The values leave out spin–orbit coupling.", "The remaining notes are on the crystal's structure and ground state.", "r²SCAN binds trivalent Yb too weakly, by about 0.6 eV for each Yb atom beyond its usual error, and divalent YbCl₂ by 0.4, in our tests against measurement. It also puts Yb's filled 4f levels too high, which narrows the gap of a compound of divalent Yb or closes it."], "caution": "The crystal's structure or ground state is in some doubt; see the notes after the results.", "values": {"mean_charges_e": {"Yb": 0.77, "Pd": -2.32}, "mean_basin_volumes_Å3": {"Yb": 25.0, "Pd": 36.9}}, "structure": {"cell": {"a": 7.525, "b": 9.383, "c": 6.346}, "sites": [["Yb", "4c", 0.0349, 0.25, 0.1334], ["Yb", "8d", 0.1757, 0.0616, 0.6583], ["Pd", "4c", 0.3799, 0.25, 0.9462]], "relaxed_in": "r²SCAN", "starting_structure": "a calculated one from the Materials Project"}, "ground_state": {"method": "r²SCAN", "program": "our DFT code", "energy_above_hull_meV_per_atom": 0, "magnetic_order": "none"}, "notes_on_the_results": {"notes": ["The remaining notes are on the crystal's structure and ground state.", "Spin–orbit coupling takes the ground state's density of states at the Fermi level from 0.89 to 5.93 per eV per atom. So large a change may come from a sharp peak, and is then unreliable."]}, "run_times": {"this_property": ["Our DFT code, r²SCAN single point with Bader charges (16 atoms, 200 k-points): 47 s on 16 vCPUs (AMD EPYC)."]}}